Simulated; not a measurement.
{"material": "amorphous SiO₂/largely crystalline HfO₂ with an oxide layer of 50% B and 50% Mg", "family": "dipole layers between amorphous silica and largely crystalline hafnia", "design": {"dopant": "Mg", "codopant": "B", "share": 50}, "added_cations_1e14_per_cm2": {"B": 3.63, "Mg": 3.63}, "method": "Learned potentials made this structure. NEP89 quenched the two films, and PET-MAD relaxed them, and then, with every mass set to 25 u, melted the middle of the stack at 5000 K, held it at 3200 K for 4.5 ps, cooled it to 1400 K in 9 ps and then to 100 K, and relaxed it. r²SCAN at 500 eV (PAW, Γ point, dipole correction) then relaxed it for up to 12 steps, towards 0.12 eV/Å. Atoms tagged 0 stayed where the potentials put them, and those tagged 2 moved as one body. The undoped stacks' and crystalline oxides' values were calculated beforehand in the DFT code, with the same PAW files. A threshold shift is the vacuum step of a blank, which is the same stack with a layer of HfO₂, less this stack's.", "check_against_measurements": "This method missed its check: for six elements, differences between mean shifts were 0.32 V off, where 0.25 was allowed and predicting no change gives 0.44. That supports a large change's direction, and not its size. The other quantities are unchecked.", "limits": "There is no silicon channel, gate metal or fixed charge, and the layer was put at the interface by hand. The potentials have no explicit long-range electrostatics. PET-MAD's energies favour large dipoles more than r²SCAN's do, so it probably exaggerates differences between layers. The slab's free faces can set its gap. The melt's height is fixed by an assumed volume for each oxide, which the added thickness mostly repeats.", "note": "This is one small glass. Its step scatters from glass to glass by 0.6 to 1.2 V, depending on the layer, so only the mean of many is a prediction. A state's shares are as the DFT code divides it among the atoms, and another division would give other shares.", "zero_of_the_shifts": "The blank only adds HfO₂ to HfO₂, which should shift nothing, yet its vacuum step lies 0.26 ± 0.05 V from that of the stack with no layer, for an unknown cause. So the zero of these shifts is unsure by about that much, and those from the blank were mostly more negative than the measured ones. This layer's mean shift is negative from the blank and positive from the stack with no layer, so the calculation doesn't show which way it moves a threshold.", "threshold_shift_of_all_cells_V": {"mean": -0.23, "standard_error": 0.079, "cells": 127, "mean_from_the_stack_with_no_layer": 0.039}, "r2SCAN": {"vacuum_step_hafnia_less_silica_eV": -0.364, "slab_gap_eV": 4.529, "highest_filled_state_shares": {"O": 0.95, "Si": 0.0, "Hf": 0.05, "B": 0.0, "Mg": 0.0}, "lowest_empty_state_shares": {"O": 0.7, "Si": 0.22, "Hf": 0.05, "B": 0.01, "Mg": 0.02}, "threshold_shift_V": -0.782, "largest_force_left_eV_per_angstrom": 0.084, "dopants": {"B": {"effective_coordination_number": 3.21, "oxygen_bond_angstrom": 1.401, "share_of_its_oxygens_on_Si": 0.31, "share_of_its_oxygens_on_Hf": 0.62}, "Mg": {"effective_coordination_number": 4.11, "oxygen_bond_angstrom": 2.002, "share_of_its_oxygens_on_Si": 0.36, "share_of_its_oxygens_on_Hf": 0.71}}, "Si_O_Si_bridges": 43, "oxygens_on_one_Si": 10, "O_O_bonds": 0}, "structure_from_the_learned_potentials": {"cell_angstrom": [10.5, 10.5, 28.0], "elements": "O O O O O O O O O Si O O Si Si O Si Si Si O O O O O O O Si O O O O O Si O O O O O O O O O O Si Si Si O Si O O O Si O O O Si Si O O Si Si Si O Si O Si Si O O Si O Si Si O Hf O O Hf Hf Hf O O Hf Hf O O O O Hf O O O O Hf Hf Hf Hf Hf O O O O Hf Hf O O O Hf O Hf O O O Hf Hf O O Hf O O Hf O Hf O O O Hf Hf O O O O O O Hf O O O O O O O O O O B O Mg O B O O O O O O Mg Mg B O B Mg O", "tags": "011011101101010001010010001001110010000111001101111111010001000001001111211122121221111211221111112221122222122211212222221212211111221222121111111111111111111111", "positions_angstrom": [[2.528, 2.356, 7.627], [4.4, 6.261, 9.318], [5.741, 7.951, 10.479], [9.384, 2.866, 5.355], [4.116, 2.118, 13.612], [9.243, 2.361, 11.683], [9.206, 6.351, 12.054], [5.701, 1.542, 8.013], [5.024, 2.007, 10.479], [1.606, 7.748, 9.795], [9.777, 0.232, 5.624], [0.958, 6.45, 10.479], [1.121, 2.605, 8.401], [3.806, 0.541, 13.522], [4.651, 5.591, 5.085], [5.046, 5.304, 8.239], [5.757, 1.38, 6.4], [9.423, 9.352, 9.618], [10.267, 6.33, 7.44], [4.305, 0.04, 12.025], [6.161, 8.542, 7.742], [0.676, 4.146, 8.245], [6.718, 5.471, 12.296], [8.3, 8.687, 6.073], [2.06, 7.514, 8.225], [2.782, 2.344, 6.009], [3.003, 8.05, 10.584], [6.246, 7.569, 5.299], [6.214, 5.723, 7.207], [6.109, 10.25, 9.872], [9.045, 0.112, 10.54], [10.182, 5.61, 10.989], [2.756, 3.814, 5.321], [6.211, 10.37, 5.926], [7.514, 2.231, 9.76], [10.495, 1.789, 7.56], [9.468, 9.701, 8.079], [2.093, 6.323, 5.916], [4.251, 1.66, 5.787], [4.457, 6.277, 11.977], [0.981, 2.256, 10.025], [0.416, 8.85, 10.011], [6.706, 8.83, 6.245], [8.045, 3.649, 5.941], [4.918, 3.288, 14.437], [6.423, 2.717, 14.61], [3.29, 5.213, 5.903], [8.83, 4.916, 14.198], [9.734, 5.649, 16.97], [8.101, 8.39, 9.685], [5.501, 0.603, 11.109], [5.7, 4.05, 9.022], [4.876, 4.634, 13.523], [8.908, 0.336, 17.122], [1.117, 7.121, 6.954], [8.198, 1.405, 10.967], [1.428, 1.684, 5.36], [7.371, 4.934, 5.113], [9.78, 4.975, 8.206], [0.35, 2.707, 11.514], [6.162, 5.963, 5.602], [6.855, 2.518, 5.964], [9.676, 9.382, 6.508], [8.59, 4.231, 7.381], [10.389, 1.69, 5.928], [6.549, 8.762, 9.349], [3.717, 4.89, 7.434], [0.492, 8.458, 6.263], [4.364, 7.156, 10.633], [9.251, 5.264, 9.697], [5.987, 2.508, 9.26], [8.05, 5.887, 13.123], [3.621, 9.113, 22.915], [3.977, 4.385, 17.618], [5.288, 3.168, 18.355], [3.535, 8.18, 19.143], [1.872, 2.712, 22.485], [1.872, 7.961, 22.483], [0.717, 4.312, 17.551], [7.123, 6.672, 22.851], [1.648, 0.809, 16.598], [3.621, 5.297, 21.384], [5.372, 7.96, 22.483], [10.394, 8.075, 18.868], [2.344, 0.216, 14.074], [10.306, 10.389, 15.082], [4.818, 6.327, 17.034], [0.125, 0.048, 21.384], [0.126, 0.3, 19.298], [2.147, 5.779, 17.33], [0.119, 3.863, 22.908], [5.37, 9.428, 21.095], [9.497, 6.74, 15.327], [5.35, 1.29, 18.74], [5.11, 7.159, 18.922], [1.539, 9.399, 15.539], [0.734, 1.822, 14.826], [7.181, 0.366, 19.197], [0.122, 6.673, 22.851], [3.623, 1.423, 22.857], [1.872, 4.177, 21.093], [7.208, 9.61, 17.104], [1.735, 1.304, 18.569], [8.874, 9.432, 21.091], [1.874, 1.45, 20.903], [8.875, 6.702, 20.897], [8.872, 2.71, 22.478], [0.123, 9.115, 22.909], [8.976, 1.498, 18.789], [7.119, 3.861, 22.904], [5.368, 1.448, 20.897], [7.123, 1.422, 22.848], [8.934, 6.852, 18.614], [1.704, 7.257, 18.839], [5.372, 6.7, 20.9], [0.797, 3.558, 15.708], [5.37, 2.711, 22.478], [8.871, 4.18, 21.09], [8.877, 1.452, 20.895], [0.121, 5.296, 21.383], [1.874, 6.699, 20.9], [7.122, 0.045, 21.382], [7.704, 7.06, 14.208], [3.622, 3.864, 22.911], [0.635, 7.682, 14.896], [7.121, 5.297, 21.383], [3.622, 0.046, 21.389], [0.175, 5.538, 19.254], [5.833, 8.541, 15.819], [7.301, 5.326, 19.034], [3.55, 0.544, 19.178], [3.831, 5.521, 19.331], [1.875, 9.425, 21.091], [8.873, 7.963, 22.479], [0.072, 2.663, 18.478], [3.622, 6.672, 22.855], [0.122, 1.422, 22.855], [5.369, 4.178, 21.089], [8.4, 7.742, 16.678], [7.122, 9.113, 22.908], [2.451, 3.199, 18.132], [9.182, 1.882, 15.197], [7.879, 10.267, 15.168], [6.919, 8.087, 18.586], [9.052, 0.455, 15.602], [1.01, 2.132, 12.848], [6.742, 0.852, 14.134], [7.949, 3.135, 18.118], [7.395, 4.389, 17.964], [0.38, 4.314, 11.608], [4.999, 10.294, 14.419], [6.919, 0.927, 12.002], [7.15, 4.843, 16.678], [3.558, 8.526, 15.056], [4.122, 3.724, 15.738], [8.043, 3.516, 15.426], [6.548, 6.693, 16.018], [4.797, 9.089, 15.142], [1.96, 8.417, 17.162], [5.367, 5.452, 12.581], [3.139, 7.056, 16.238], [5.699, 0.373, 17.053]]}, "structure_after_r2SCAN": {"cell_angstrom": [10.5, 10.5, 28.0], "elements": "O O O O O O O O O Si O O Si Si O Si Si Si O O O O O O O Si O O O O O Si O O O O O O O O O O Si Si Si O Si O O O Si O O O Si Si O O Si Si Si O Si O Si Si O O Si O Si Si O Hf O O Hf Hf Hf O O Hf Hf O O O O Hf O O O O Hf Hf Hf Hf Hf O O O O Hf Hf O O O Hf O Hf O O O Hf Hf O O Hf O O Hf O Hf O O O Hf Hf O O O O O O Hf O O O O O O O O O O B O Mg O B O O O O O O Mg Mg B O B Mg O", "tags": "011011101101010001010010001001110010000111001101111111010001000001001111211122121221111211221111112221122222122211212222221212211111221222121111111111111111111111", "positions_angstrom": [[2.528, 2.356, 7.627], [4.431, 6.267, 9.319], [5.778, 7.976, 10.46], [9.384, 2.866, 5.355], [4.468, 1.939, 13.489], [9.373, 2.337, 11.645], [9.412, 6.319, 12.039], [5.701, 1.542, 8.013], [5.138, 1.962, 10.494], [1.671, 7.712, 9.807], [9.777, 0.232, 5.624], [1.074, 6.36, 10.405], [1.121, 2.605, 8.401], [4.128, 0.371, 13.451], [4.651, 5.591, 5.085], [5.046, 5.304, 8.239], [5.757, 1.38, 6.4], [9.475, 9.307, 9.613], [10.267, 6.33, 7.44], [4.528, -0.147, 11.943], [6.161, 8.542, 7.742], [0.676, 4.146, 8.245], [6.929, 5.417, 12.202], [8.3, 8.687, 6.073], [2.06, 7.514, 8.225], [2.782, 2.344, 6.009], [3.054, 8.002, 10.622], [6.246, 7.569, 5.299], [6.214, 5.723, 7.207], [6.282, 10.254, 9.804], [9.14, 0.098, 10.496], [10.32, 5.535, 10.96], [2.756, 3.814, 5.321], [6.211, 10.37, 5.926], [7.596, 2.244, 9.726], [10.495, 1.789, 7.56], [9.468, 9.701, 8.079], [2.093, 6.323, 5.916], [4.251, 1.66, 5.787], [4.645, 6.223, 11.961], [1.053, 2.2, 9.987], [0.456, 8.786, 10.01], [6.706, 8.83, 6.245], [8.045, 3.649, 5.941], [5.251, 3.134, 14.294], [6.767, 2.612, 14.49], [3.29, 5.213, 5.903], [9.091, 4.734, 14.045], [10.201, 5.51, 16.839], [8.164, 8.328, 9.668], [5.672, 0.554, 11.071], [5.709, 4.038, 9.011], [5.113, 4.448, 13.351], [9.336, 0.158, 16.986], [1.117, 7.121, 6.954], [8.314, 1.405, 10.918], [1.428, 1.684, 5.36], [7.371, 4.934, 5.113], [9.78, 4.975, 8.206], [0.487, 2.641, 11.492], [6.162, 5.963, 5.602], [6.855, 2.518, 5.964], [9.676, 9.382, 6.508], [8.59, 4.231, 7.381], [10.389, 1.69, 5.928], [6.62, 8.738, 9.331], [3.717, 4.89, 7.434], [0.492, 8.458, 6.263], [4.437, 7.135, 10.655], [9.304, 5.214, 9.719], [6.047, 2.503, 9.257], [8.263, 5.754, 13.064], [4.118, 8.918, 22.782], [4.433, 4.188, 17.492], [5.778, 2.995, 18.204], [3.992, 7.972, 18.97], [2.369, 2.517, 22.352], [2.37, 7.766, 22.35], [1.161, 4.132, 17.446], [7.621, 6.477, 22.718], [2.039, 0.615, 16.49], [4.118, 5.102, 21.251], [5.869, 7.765, 22.35], [10.835, 7.892, 18.762], [2.659, 0.072, 13.972], [10.678, 10.209, 14.96], [5.254, 6.131, 16.902], [0.622, -0.147, 21.251], [0.608, 0.11, 19.154], [2.609, 5.581, 17.213], [0.617, 3.668, 22.775], [5.868, 9.233, 20.962], [9.855, 6.546, 15.193], [5.831, 1.125, 18.616], [5.562, 6.951, 18.798], [1.897, 9.2, 15.423], [1.079, 1.64, 14.732], [7.657, 0.171, 19.06], [0.62, 6.478, 22.718], [4.12, 1.228, 22.724], [2.37, 3.982, 20.96], [7.64, 9.444, 17.001], [2.214, 1.128, 18.447], [9.371, 9.236, 20.958], [2.371, 1.255, 20.77], [9.372, 6.507, 20.764], [9.369, 2.515, 22.345], [0.62, 8.92, 22.776], [9.465, 1.304, 18.658], [7.616, 3.666, 22.771], [5.866, 1.254, 20.764], [7.62, 1.226, 22.715], [9.377, 6.686, 18.481], [2.138, 7.059, 18.715], [5.869, 6.504, 20.766], [1.129, 3.375, 15.606], [5.867, 2.516, 22.345], [9.368, 3.985, 20.957], [9.375, 1.257, 20.762], [0.618, 5.101, 21.25], [2.372, 6.504, 20.767], [7.619, -0.15, 21.249], [7.954, 6.88, 14.184], [4.119, 3.669, 22.778], [0.96, 7.514, 14.744], [7.618, 5.102, 21.25], [4.119, -0.149, 21.256], [0.66, 5.365, 19.12], [6.187, 8.401, 15.757], [7.802, 5.119, 18.935], [4.038, 0.369, 19.036], [4.331, 5.304, 19.206], [2.372, 9.23, 20.958], [9.37, 7.768, 22.346], [0.547, 2.493, 18.421], [4.119, 6.477, 22.722], [0.619, 1.227, 22.722], [5.867, 3.983, 20.956], [8.835, 7.595, 16.545], [7.62, 8.918, 22.775], [2.902, 3.016, 17.987], [9.523, 1.698, 15.064], [8.254, 10.084, 15.047], [7.373, 7.875, 18.459], [9.432, 0.271, 15.469], [1.215, 2.009, 12.752], [7.082, 0.729, 14.108], [8.446, 2.956, 17.939], [7.88, 4.213, 17.845], [0.533, 4.247, 11.575], [5.344, 10.152, 14.335], [7.075, 0.895, 11.958], [7.603, 4.71, 16.583], [3.938, 8.351, 14.91], [4.47, 3.535, 15.609], [8.413, 3.341, 15.338], [6.953, 6.55, 15.945], [5.169, 8.931, 15.043], [2.351, 8.202, 17.018], [5.58, 5.357, 12.486], [3.586, 6.883, 16.13], [6.168, 0.248, 16.911]]}, "run_times": ["melt and quench of 2 cells with the learned potential PET-MAD, 64 runs (162 atoms): 2,674 to 4,575 s each on 4 vCPUs (AMD EPYC, Intel Xeon).", "r²SCAN relaxation, 128 runs (162 atoms): 99 to 1,332 s each on 16 vCPUs (AMD EPYC, Intel Xeon).", "HSE06 single point, 4 runs (162 atoms): 365 to 832 s each on 16 vCPUs (AMD EPYC, Intel Xeon)."]}